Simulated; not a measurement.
{"reaction": "[Ag(H₂O)₄]⁺ + CH₂N₅⁻ ⇌ [Ag(CH₂N₅)(H₂O)] + 3 H₂O", "what": "Binding of CH₂N₅⁻, to give Ag(I) with 1 × 5-aminotetrazolate, at a net charge of 0", "ligand": {"name": "5-aminotetrazolate", "as_a_neutral_molecule": "CH₃N₅", "SMILES_without_its_movable_protons,_and_with_its_donors_numbered": "Nc1[n-:1][n:2][n:3][n:4]1"}, "about": "An equilibrium in water at 25 °C and infinite dilution, of the sort that decides what wet etches, cleans and polishes dissolve and keep in solution. A complex here has one central atom, and is given in its lowest form found, with whatever number of bound waters that has. Ions and ligands are crossed to fill series, so many of these species would really precipitate, polymerise or react further, or form too slowly to be seen, and none of that is considered.", "series": ["Binding of CH₂N₅⁻, to give M(I) with 1 × 5-aminotetrazolate, at a net charge of 0", "Binding of L, with a charge of −1, to give Ag(I) with 1 × L, at a net charge of 0", "Binding of CH₂N₅⁻, to give Ag(I) with n × 5-aminotetrazolate, at a net charge of +1 − n"], "method": {"solvent": "There are two models of the water, both inside a continuum. The fuller one gives each solute 12 explicit outer waters, beyond any that are bound to its centre. The other has no outer waters. The continuum has no hydrogen bonds, and hydrates small or highly charged ions too weakly, so without outer waters a reaction that neutralises charge is often too favourable by many powers of ten.", "structures": "The learned potential OrbMol-v2, with a cheap continuum and corrections from DFT, searched the number of bound waters, the donors, the protons' places, the shape and the conformation. The lowest forms were then relaxed in B3LYP-D4 by PySCF, in C-PCM water with SMD's radii, with def2-SVP on H to F, def2-TZVP on heavier atoms (less the main groups' f functions), and diffuse functions on N, chalcogens and halogens. They were ranked by their free energy in ωB97M-V, the main method, less 8 kJ/mol for each bound water, which is our estimate of its gain from outer waters. The lowest was given outer waters, as were any close second and any likely form with one or two more bound waters, which may last only among outer ones. The lowest of those was then taken, by that method and the potential's vibrations, or by DFT's own where those were in doubt. It's used in every method. The model with no outer waters uses the form from which that cluster was begun, which needn't be its own lowest. Except under its clusters, a species is described below as it is with no outer waters.", "outer_waters": "The learned potential searched about 250 arrangements of the outer waters on that form, and B3LYP-D4 relaxed the whole of the likeliest cluster in which the solute keeps its protons and ligands. Its vibrations are from one-sided differences of DFT's forces, less the potential's estimate of their anharmonic error. A solute X has the chemical potential of X(H₂O)₁₂, less that of (H₂O)₁₂ at a twelfth of the liquid's concentration. One minimum so stands for the liquid's many arrangements. Bound waters may come off as it relaxes, which leaves more than 12 outer ones, and those further ones are subtracted at water's own chemical potential. The solute's conformation isn't searched again among the waters, so it may keep an inner hydrogen bond that they would really open. A free ligand, or an ion with only water's ligands, usually has the mean of two or three independent searches. Any CCSD(T) value with outer waters is ωB97M-V's, plus what CCSD(T) changes in the reaction without them, in which each proton is for this counted as H₃O⁺ less H₂O. There is none if a species has another form among the waters.", "free_energies": "All methods share the terms for nuclear motion: a rigid rotor with B3LYP-D4's unscaled harmonic vibrations, from differences of its forces, with Grimme's free-rotor entropy for modes under about 100 cm⁻¹. Small imaginary wavenumbers, which waters' nearly free turns often give, count as real. The terms include the spin's multiplicity and the symmetry number, which for a complex and its clusters is that of its donors on the nearest ideal polyhedron, halved if it's chiral and its ligand isn't. A linear complex has the whole molecule's, if that is larger. Other forms, conformers and orbital degeneracy aren't counted. Solutes are at 1 mol/L, and water is the pure liquid.", "energies": "Final energies are single points by PySCF, in the def2-TZVPD basis with density fitting, in SMD's continuum of water at 25 °C, with SMD18's radii for Br and I and at least 2 Å for each metal. Elements past Kr have def2's scalar-relativistic core potentials, and there is no other relativity, no spin–orbit coupling and no counterpoise correction. The second continuum is C-PCM, with 1.2 times the van der Waals radii (1.32 Å for H, and at least 2.4 Å for metals) and no surface tensions. The values in a vacuum are on the same structures. There most ions with two or more negative charges don't bind their last electrons, which only the basis holds in. CCSD(T) is a composite estimate of its basis limit in a vacuum, with ωB97M-V's solvation energy added: Hartree–Fock in quadruple zeta, MP2's correlation extrapolated from triple and quadruple zeta (both by PySCF), and Psi4's DLPNO-CCSD(T) less its local MP2 in triple zeta, with its normal cut-offs, but for a tight one on pairs and looser ones on triples. The bases are jun-cc-pV(n+d)Z for H, B to F and Al to Cl, cc-pwCVnZ for the d block, and aug-cc-pwCVnZ less its highest diffuse shell for the heavier p block, with core potentials from Cu on. The d block's outer cores and the heavier p block's d shells are correlated, and other cores are frozen. On 14 small reactions of ours, the local approximation was 0.014 eV (0.6% of their mean size) from canonical CCSD(T) on average, and at most 0.04 eV (3%), and bound every complex a little too weakly.", "water": "With outer waters, a water molecule's chemical potential is the step from (H₂O)₁₂ to (H₂O)₁₃, by the means of about 16 searches of each. Without them, it's that of one molecule in the continuum, at 55.34 mol/L.", "properties": "Charges, spins and Wiberg's bond orders are of ωB97M-V's orbitals in SMD, in intrinsic atomic orbitals that are built on the free atoms' Hartree–Fock orbitals. The frontier levels are that calculation's too, where the lowest empty one is often a diffuse state, and the dipole is about the centre of mass.", "tests": "Of 464 species that were searched again with twice the starts, 13 came out over 14 kJ/mol lower with outer waters, which is 2.5 powers of ten in a constant, and 13 as much higher. The largest fall was 25 kJ/mol. Of 925 searches of outer waters on ions that had several, 1 ended over 25 kJ/mol above their middle one, or the lower of two. Such a stray is left out, but wouldn't be noticed in a complex with a ligand, which nearly always has only one. In 189 reactions with no outer waters, ωB97M-V/def2-QZVPPD was 2.9 kJ/mol from the main method on average (4.2% of their free energies' mean size). In 189 reactions with no outer waters, ωB97M-V by Psi4 was 0.9 kJ/mol from the main method on average (1.3% of their free energies' mean size).", "runs": "The runs below include those on rival forms, whose warnings needn't apply to the forms that are used."}, "doubts": ["Some of these results are doubtful; see the notes after them."], "results": [{"model": "with 12 outer waters", "equation": "[Ag(H₂O)₄]⁺ + CH₂N₅⁻ ⇌ [Ag(CH₂N₅)(H₂O)] + 3 H₂O", "known_error": "Against 553 binding constants that were measured, or follow from measured constants, ωB97M-V's values with 12 outer waters were 2.5 powers of ten off on average (50% of their mean size), with a mean error of +1.8. The other methods' average misses were: PBE0-D3(BJ) 3.3, r²SCAN-D4 2.9, CCSD(T) 2.5 (on 131). Between like-charged cases that differ only in the ion or the ligand, the 2741 changes were off by 67% of their measured mean size, and 92% of the 1754 of a power of ten or more had the right sign. Within one oxidation state, the 2708 changes were off by 67% of their measured mean size, and 92% of the 1736 of a power of ten or more had the right sign. The check of ωB97M-V, whose marks were 2 powers of ten, 50% and 85%, was missed. For the 270 with a ligand that we class, like this one, as binding by one donor, the mean error was +0.3, with a standard deviation of 1.9. For the 47 with this case's charges, the mean error was +0.0, with a standard deviation of 2.1. For the 23 with this ion, the mean error was +0.3, with a standard deviation of 2.7. Too few have this ligand to give an error for those.", "scatter": "Independent searches of one solute's outer waters scatter by about 6 kJ/mol, which here is a standard deviation of about 1.4 in the value.", "log₁₀ K of binding": {"ωB97M-V": 1.9, "PBE0-D3(BJ)": 4.3, "r²SCAN-D4": 3.3}, "agreement": "The 3 methods agree in sign, and span 2.4, or 126% of ωB97M-V's value. They share the structures and the model of the water, whose errors aren't in that spread."}, {"model": "with no outer waters", "equation": "[Ag(H₂O)₅]⁺ + CH₂N₅⁻ ⇌ [Ag(CH₂N₅)(H₂O)] + 4 H₂O", "known_error": "Against 553 binding constants that were measured, or follow from measured constants, ωB97M-V's values with no outer waters were 9.3 powers of ten off on average (185% of their mean size), with a mean error of +9.3. The other methods' average misses were: PBE0-D3(BJ) 10.0, r²SCAN-D4 10.1, LC-ωPBE-D3(BJ) 10.4, CCSD(T) 9.1 (on 188). Between like-charged cases that differ only in the ion or the ligand, the 2741 changes were off by 121% of their measured mean size, and 93% of the 1754 of a power of ten or more had the right sign. Within one oxidation state, the 2708 changes were off by 120% of their measured mean size, and 93% of the 1736 of a power of ten or more had the right sign. The check of ωB97M-V, whose marks were 2 powers of ten, 50% and 85%, was missed. For the 270 with a ligand that we class, like this one, as binding by one donor, the mean error was +6.9, with a standard deviation of 5.1. For the 47 with this case's charges, the mean error was +7.4, with a standard deviation of 4.2. For the 23 with this ion, the mean error was +4.9, with a standard deviation of 3.1. Too few have this ligand to give an error for those.", "log₁₀ K of binding": {"ωB97M-V": 8.5, "PBE0-D3(BJ)": 10.9, "r²SCAN-D4": 9.7, "LC-ωPBE-D3(BJ)": 11.4, "CCSD(T)": 11.4}, "agreement": "The 5 methods agree in sign, and span 2.9, or 34% of ωB97M-V's value. They share the structures and the model of the water, whose errors aren't in that spread.", "in_another_continuum": {"ωB97M-V in C-PCM": 6.3}}], "free_energy's_parts_kJ_per_mol": {"ωB97M-V energy in a vacuum": -314.1, "ωB97M-V SMD solvation": 299.8, "B3LYP-D4 nuclear motion, with spin and symmetry": -34.4, "total with no outer waters": -48.7, "ωB97M-V change to the model with outer waters": 38.0, "total with 12 outer waters": -10.7}, "species": [{"species": "[Ag(H₂O)₅]⁺", "spin": "singlet", "coordination_number": 5, "shape": "trigonal bipyramidal", "bonds_to_the_centre": [{"donor": "H₂O", "B3LYP-D4_lengths_Å": [2.478, 2.481, 2.489, 2.504, 2.505], "ωB97M-V_bond_orders": [0.09, 0.09, 0.09, 0.09, 0.09]}], "ωB97M-V_charges_e": {"Ag": 0.76, "H₂O, on average": 0.05}, "most_positive_proton": {"on": "O", "ωB97M-V_charge_e": 0.422, "B3LYP-D4_bond_length_Å": 0.97}, "ωB97M-V_levels_eV": {"highest filled": -9.679, "lowest empty": 0.232}, "ωB97M-V_dipole_D": 1.98, "ωB97M-V_SMD_solvation_energy_kJ_per_mol": -294.4, "CCSD_T1_diagnostic": 0.0101, "B3LYP-D4_zero_point_energy_kJ_per_mol": 302.8, "symmetry_number": 6, "searched": {"relaxations by the learned potential": 264, "constitutions ranked by DFT": 9, "forms that DFT began to relax": 9}, "other_forms": [{"form": "[Ag(H₂O)₄]⁺", "spin": "singlet", "shape": "tetrahedral", "donors": {"H₂O": 4}, "free_energy_above_it_with_no_outer_waters_kJ_per_mol": {"ωB97M-V": -2.3, "PBE0-D3(BJ)": -3.1, "r²SCAN-D4": 1.9, "LC-ωPBE-D3(BJ)": -5.5}}, {"form": "[Ag(H₂O)₃]⁺", "spin": "singlet", "shape": "trigonal planar", "donors": {"H₂O": 3}, "free_energy_above_it_with_no_outer_waters_kJ_per_mol": {"ωB97M-V": -5.5, "PBE0-D3(BJ)": -7.2, "r²SCAN-D4": 1.0, "LC-ωPBE-D3(BJ)": -11.2}}, {"form": "[Ag(H₂O)₂]⁺", "spin": "singlet", "shape": "linear", "donors": {"H₂O": 2}, "free_energy_above_it_with_no_outer_waters_kJ_per_mol": {"ωB97M-V": -3.4, "PBE0-D3(BJ)": -7.4, "r²SCAN-D4": 3.2, "LC-ωPBE-D3(BJ)": -12.3}}], "forms_compared_with_outer_waters": {"about": "Each is from its own search, and as DFT left it. Their free energies are by ωB97M-V and the learned potential's vibrations, and are unsure by about 10 kJ/mol. ", "forms": [{"form": "[Ag(H₂O)₄]⁺", "spin": "singlet", "shape": "tetrahedral", "donors": {"H₂O": 4}, "free_energy_kJ_per_mol": 0}, {"form": "[Ag(H₂O)₃]⁺", "spin": "singlet", "shape": "T-shaped", "donors": {"H₂O": 3}, "free_energy_kJ_per_mol": 24}]}, "its_clusters_with_outer_waters": [{"its_form_in_this_cluster": {"form": "[Ag(H₂O)₄]⁺", "spin": "singlet", "shape": "tetrahedral", "donors": {"H₂O": 4}}, "hydrogen_bonds_given_to_the_outer_waters": 8, "hydrogen_bonds_taken_from_them": 4, "ωB97M-V_charge_on_them_e": 0.33, "B3LYP-D4_bonds_to_the_centre_Å": {"H₂O": [2.318, 2.388, 2.488, 2.581]}, "ωB97M-V_chemical_potential_less_that_with_no_outer_waters_kJ_per_mol": -4.4}, {"hydrogen_bonds_given_to_the_outer_waters": 10, "hydrogen_bonds_taken_from_them": 5, "ωB97M-V_charge_on_them_e": 0.33, "B3LYP-D4_bonds_to_the_centre_Å": {"H₂O": [2.447, 2.479, 2.513, 2.534, 2.548]}, "ωB97M-V_chemical_potential_less_that_with_no_outer_waters_kJ_per_mol": -2.5}]}, {"species": "CH₂N₅⁻", "spin": "singlet", "most_positive_proton": {"on": "N", "ωB97M-V_charge_e": 0.323, "B3LYP-D4_bond_length_Å": 1.018}, "ωB97M-V_most_negative_donor's_charge_e": -0.46, "ωB97M-V_levels_eV": {"highest filled": -8.246, "lowest empty": 1.527}, "ωB97M-V_dipole_D": 6.86, "ωB97M-V_SMD_solvation_energy_kJ_per_mol": -283.6, "CCSD_T1_diagnostic": 0.0136, "B3LYP-D4_zero_point_energy_kJ_per_mol": 131.9, "symmetry_number": 1, "searched": {"relaxations by the learned potential": 176, "constitutions ranked by DFT": 1, "forms that DFT began to relax": 3}, "its_clusters_with_outer_waters": [{"hydrogen_bonds_given_to_the_outer_waters": 1, "hydrogen_bonds_taken_from_them": 5, "ωB97M-V_charge_on_them_e": -0.41, "ωB97M-V_chemical_potential_less_that_with_no_outer_waters_kJ_per_mol": 4.0}, {"hydrogen_bonds_given_to_the_outer_waters": 1, "hydrogen_bonds_taken_from_them": 6, "ωB97M-V_charge_on_them_e": -0.39, "ωB97M-V_chemical_potential_less_that_with_no_outer_waters_kJ_per_mol": 0.6}, {"hydrogen_bonds_given_to_the_outer_waters": 2, "hydrogen_bonds_taken_from_them": 6, "ωB97M-V_charge_on_them_e": -0.38, "ωB97M-V_chemical_potential_less_that_with_no_outer_waters_kJ_per_mol": 3.7}]}, {"species": "[Ag(CH₂N₅)(H₂O)]", "spin": "singlet", "coordination_number": 2, "shape": "linear", "opposite_each_other": ["H₂O and ring N (like atom 1) of CH₂N₅"], "bonds_to_the_centre": [{"donor": "ring N (like atom 1) of CH₂N₅", "B3LYP-D4_lengths_Å": [2.086], "ωB97M-V_bond_orders": [0.33]}, {"donor": "H₂O", "B3LYP-D4_lengths_Å": [2.174], "ωB97M-V_bond_orders": [0.18]}], "ωB97M-V_charges_e": {"Ag": 0.7, "CH₂N₅": -0.8, "H₂O": 0.1}, "most_positive_proton": {"on": "O", "ωB97M-V_charge_e": 0.44, "B3LYP-D4_bond_length_Å": 0.972}, "ωB97M-V_levels_eV": {"highest filled": -8.691, "lowest empty": 0.525}, "ωB97M-V_dipole_D": 17.38, "ωB97M-V_SMD_solvation_energy_kJ_per_mol": -154.9, "CCSD_T1_diagnostic": 0.014, "B3LYP-D4_zero_point_energy_kJ_per_mol": 201.8, "symmetry_number": 1, "searched": {"relaxations by the learned potential": 660, "constitutions ranked by DFT": 67, "forms that DFT began to relax": 17}, "other_forms": [{"form": "[Ag(CH₂N₅)(H₂O)]", "spin": "singlet", "shape": "linear", "donors": {"ring N (like atom 2) of CH₂N₅": 1, "H₂O": 1}, "free_energy_above_it_with_no_outer_waters_kJ_per_mol": {"ωB97M-V": 4.5, "PBE0-D3(BJ)": 4.4, "r²SCAN-D4": 3.3, "LC-ωPBE-D3(BJ)": 5.4}}], "B3LYP-D4_atoms_Å": "Ag 0.000 0.000 0.000; N -1.068 0.846 3.259; C -1.013 -0.484 2.934; N -1.375 -1.489 3.738; N -1.224 -2.606 2.996; N -0.796 -2.313 1.810; N -0.650 -0.967 1.730; H -1.062 1.045 4.257; H -0.459 1.458 2.722; O 0.649 1.051 -1.789; H 1.610 0.999 -1.932; H 0.251 0.696 -2.601", "forms_compared_with_outer_waters": {"about": "Each is from its own search, and as DFT left it. Their free energies are by ωB97M-V and the learned potential's vibrations, and are unsure by about 10 kJ/mol. ", "forms": [{"form": "[Ag(CH₂N₅)(H₂O)]", "spin": "singlet", "shape": "linear", "donors": {"ring N (like atom 1) of CH₂N₅": 1, "H₂O": 1}, "free_energy_kJ_per_mol": 0}, {"form": "[Ag(CH₂N₅)(H₂O)₂]", "spin": "singlet", "shape": "T-shaped", "donors": {"ring N (like atom 2) of CH₂N₅": 1, "H₂O": 2}, "free_energy_kJ_per_mol": 2}]}, "its_clusters_with_outer_waters": [{"hydrogen_bonds_given_to_the_outer_waters": 3, "hydrogen_bonds_taken_from_them": 4, "ωB97M-V_charge_on_them_e": -0.08, "B3LYP-D4_bonds_to_the_centre_Å": {"ring N (like atom 1) of CH₂N₅": [2.097], "H₂O": [2.148]}, "ωB97M-V_chemical_potential_less_that_with_no_outer_waters_kJ_per_mol": 1.1}], "the_first_cluster's_B3LYP-D4_atoms_Å": "Ag 0.000 0.000 0.000; N 0.010 1.044 3.350; C 0.079 -0.304 3.112; N -0.035 -1.253 4.047; N -0.019 -2.417 3.382; N 0.104 -2.205 2.113; N 0.168 -0.876 1.898; H 0.186 1.313 4.327; H 0.490 1.628 2.668; O -0.360 0.985 -1.874; H -0.171 0.338 -2.608; H -1.341 1.167 -1.886; O -3.375 -0.010 0.680; H -3.206 0.467 1.535; H -4.277 -0.355 0.759; O -3.683 -0.114 5.240; H -2.858 -0.402 5.710; H -4.132 -0.937 4.997; O -1.309 -0.786 6.420; H -0.810 -1.013 5.586; H -1.281 -1.621 6.943; O 0.268 -0.922 -3.645; H 0.824 -1.460 -3.026; H 0.868 -0.648 -4.355; O -3.000 1.373 -1.634; H -3.175 0.923 -0.767; H -3.241 2.301 -1.495; O -1.164 -3.325 7.527; H -0.428 -3.454 8.145; H -0.885 -3.787 6.697; O 0.121 1.599 6.297; H -0.347 0.763 6.523; H 0.986 1.523 6.726; O 0.197 -3.797 -0.161; H 0.609 -4.649 0.047; H 0.162 -3.306 0.702; O -0.503 -4.540 5.138; H -0.286 -3.856 4.453; H 0.287 -5.100 5.196; O -2.871 1.319 3.006; H -3.182 0.800 3.787; H -1.894 1.342 3.108; O 1.742 -2.348 -1.834; H 1.185 -2.878 -1.201; H 2.285 -1.768 -1.279; O 3.259 -3.960 -3.513; H 3.791 -4.546 -2.954; H 2.745 -3.410 -2.878"}], "notes_on_the_results": {"doubts": ["[Ag(H₂O)₅]⁺: It has an imaginary wavenumber of 127i cm⁻¹, which was counted as real, so it may not be a minimum."]}, "run_times": ["a search by a learned potential (OrbMol-v2, with a cheap continuum), with single points by B3LYP-D4 in C-PCM water in PySCF, 3 runs (3 to 13 atoms): 18 to 96 s each on 8 vCPUs (AMD EPYC).", "relaxation of the likeliest forms by B3LYP-D4 in C-PCM water, in PySCF, 3 runs (3 to 13 atoms): 17 to 245 s each on 4 vCPUs (AMD EPYC).", "a search by a learned potential (OrbMol-v2, with a cheap continuum), with single points and forces by B3LYP-D4 in C-PCM water in PySCF (16 atoms): 85 s on 8 vCPUs (Intel Xeon).", "relaxation of the likeliest forms by B3LYP-D4 in C-PCM water, in PySCF, 5 runs (15 to 18 atoms): 109 to 514 s each on 8 vCPUs (AMD EPYC).", "vibrations by B3LYP-D4 in C-PCM water, in PySCF, 5 runs (3 to 13 atoms): 5 to 359 s each on 4 vCPUs (AMD EPYC, Intel Xeon).", "def2-TZVPD single points in PySCF, in four functionals in SMD water, and in ωB97M-V also in C-PCM and a vacuum, 11 runs (3 to 16 atoms): 11 to 333 s each on 4 vCPUs (AMD EPYC, Intel Xeon).", "vibrations by B3LYP-D4 in C-PCM water, in PySCF, 3 runs (12 to 16 atoms): 99 to 132 s each on 16 vCPUs (AMD EPYC, Intel Xeon).", "a search of outer waters by a learned potential (OrbMol-v2, with a cheap continuum), 10 runs (44 to 54 atoms): 637 to 1,031 s each on 32 vCPUs (AMD EPYC, Intel Xeon).", "relaxation with outer waters by B3LYP-D4 in C-PCM water, in PySCF, 10 runs (44 to 54 atoms): 413 to 880 s each on 16 vCPUs (AMD EPYC, Intel Xeon).", "def2-TZVPD single points in PySCF, in three functionals in SMD water, 9 runs (44 to 52 atoms): 553 to 1,004 s each on 16 vCPUs (AMD EPYC, Intel Xeon).", "vibrations with outer waters by B3LYP-D4 in C-PCM water, in PySCF, 9 runs (44 to 52 atoms): 1,156 to 1,834 s each on 32 vCPUs (AMD EPYC, Intel Xeon).", "a search by a learned potential (OrbMol-v2, with a cheap continuum), with single points by B3LYP-D4 in C-PCM water in PySCF (15 atoms): 211 s on 16 vCPUs (Intel Xeon).", "a search by a learned potential (OrbMol-v2, with a cheap continuum), with single points and forces by B3LYP-D4 in C-PCM water in PySCF, 2 runs (18 atoms): 252 to 513 s each on 16 vCPUs (AMD EPYC).", "a search for forms with more bound waters by a learned potential (OrbMol-v2, with a cheap continuum), with single points by B3LYP-D4 in C-PCM water in PySCF (18 atoms): 63 s on 8 vCPUs (Intel Xeon).", "def2-TZVPD single points in PySCF, in three functionals in SMD water (54 atoms): 685 s on 32 vCPUs (AMD EPYC)."]}